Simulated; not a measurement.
{"material": "amorphous SiO₂/largely crystalline HfO₂ with an oxide layer of 50% U and 50% Zr", "family": "dipole layers between amorphous silica and largely crystalline hafnia", "design": {"dopant": "U", "codopant": "Zr", "share": 50}, "added_cations_1e14_per_cm2": {"U": 3.63, "Zr": 3.63}, "method": "Learned potentials made this structure. NEP89 quenched the two films, and PET-MAD relaxed them, and then, with every mass set to 25 u, melted the middle of the stack at 5000 K, held it at 3200 K for 4.5 ps, cooled it to 1400 K in 9 ps and then to 100 K, and relaxed it. r²SCAN at 500 eV (PAW, Γ point, dipole correction) then relaxed it for up to 12 steps, towards 0.12 eV/Å. Atoms tagged 0 stayed where the potentials put them, and those tagged 2 moved as one body. The undoped stacks' and crystalline oxides' values were calculated beforehand in the DFT code, with the same PAW files. A threshold shift is the vacuum step of a blank, which is the same stack with a layer of HfO₂, less this stack's.", "check_against_measurements": "This method missed its check: for six elements, differences between mean shifts were 0.32 V off, where 0.25 was allowed and predicting no change gives 0.44. That supports a large change's direction, and not its size. The other quantities are unchecked. No measured shift was compared for U. No measured shift was compared for Zr.", "limits": "There is no silicon channel, gate metal or fixed charge, and the layer was put at the interface by hand. The potentials have no explicit long-range electrostatics. PET-MAD's energies favour large dipoles more than r²SCAN's do, so it probably exaggerates differences between layers. The slab's free faces can set its gap. The melt's height is fixed by an assumed volume for each oxide, which the added thickness mostly repeats.", "note": "This is one small glass. Its step scatters from glass to glass by 0.6 to 1.2 V, depending on the layer, so only the mean of many is a prediction. A state's shares are as the DFT code divides it among the atoms, and another division would give other shares.", "zero_of_the_shifts": "The blank only adds HfO₂ to HfO₂, which should shift nothing, yet its vacuum step lies 0.26 ± 0.05 V from that of the stack with no layer, for an unknown cause. So the zero of these shifts is unsure by about that much, and those from the blank were mostly more negative than the measured ones. This layer's mean shift is negative from the blank and positive from the stack with no layer, so the calculation doesn't show which way it moves a threshold.", "threshold_shift_of_all_cells_V": {"mean": -0.184, "standard_error": 0.067, "cells": 123, "mean_from_the_stack_with_no_layer": 0.084}, "r2SCAN": {"vacuum_step_hafnia_less_silica_eV": 0.14, "slab_gap_eV": 0.438, "highest_filled_state_shares": {"O": 0.95, "Si": 0.0, "Hf": 0.05, "U": 0.0, "Zr": 0.0}, "lowest_empty_state_shares": {"O": 0.08, "Si": 0.0, "Hf": 0.0, "U": 0.91, "Zr": 0.0}, "threshold_shift_V": -1.69, "largest_force_left_eV_per_angstrom": 0.08, "dopants": {"U": {"effective_coordination_number": 4.81, "oxygen_bond_angstrom": 2.034, "share_of_its_oxygens_on_Si": 0.33, "share_of_its_oxygens_on_Hf": 0.48}, "Zr": {"effective_coordination_number": 5.03, "oxygen_bond_angstrom": 2.074, "share_of_its_oxygens_on_Si": 0.47, "share_of_its_oxygens_on_Hf": 0.24}}, "Si_O_Si_bridges": 40, "oxygens_on_one_Si": 16, "O_O_bonds": 0}, "structure_from_the_learned_potentials": {"cell_angstrom": [10.5, 10.5, 30.0], "elements": "O O Si O O O O O O O Si O O O Si Si O O Si Si O O Si Si O O Si O Si Si O Si Si Si Si Si O Si Si O Si O Si O O O O O Si O O O O O O Si O O O O O O O Si O O Si O O O O O Hf O O Hf O O O O O Hf Hf Hf O Hf O O O O Hf O O O Hf O O Hf Hf O O O O O O O Hf O O O Hf Hf Hf O O O O O O O O Hf O O O Hf Hf Hf O Hf O Hf O O Hf O O O O Hf Hf Hf O O U O O Zr O U O O O Zr O O O O O Zr O O O U O O U O O Zr O O", "tags": "0101110100101101000010010111110001110000000001010000111101111101111110002112122122111122222122111122112112122111211221212211211212222112112212211111111111111111111111111111", "positions_angstrom": [[8.918, 8.432, 8.368], [3.32, 0.429, 12.23], [9.775, 1.052, 7.134], [7.795, 10.04, 10.154], [9.961, 8.55, 10.657], [5.597, 0.683, 11.034], [4.837, 8.443, 7.966], [8.642, 2.372, 15.217], [6.283, 1.078, 8.582], [0.777, 1.049, 6.547], [7.261, 9.714, 14.462], [5.702, 6.305, 5.538], [0.798, 0.32, 11.101], [5.102, 6.705, 9.995], [7.134, 6.383, 6.41], [5.315, 2.777, 16.617], [3.78, 4.45, 5.283], [2.109, 9.531, 5.422], [1.842, 8.138, 6.264], [5.511, 2.351, 7.936], [7.296, 0.66, 13.702], [2.535, 3.349, 7.236], [4.111, 5.93, 5.933], [8.071, 3.809, 10.45], [6.579, 3.515, 7.713], [1.872, 0.972, 14.9], [0.522, 1.353, 9.912], [3.165, 5.881, 11.846], [7.211, 2.103, 14.512], [8.521, 8.604, 9.924], [4.159, 5.885, 7.557], [8.142, 3.76, 7.436], [2.794, 3.078, 8.806], [10.4, 3.367, 12.052], [1.988, 5.224, 10.985], [0.616, 7.64, 11.288], [8.94, 2.442, 6.835], [2.239, 0.499, 6.12], [9.228, 8.556, 6.777], [8.087, 7.658, 6.008], [5.133, 6.892, 8.4], [8.111, 5.044, 6.41], [3.501, 2.99, 5.972], [4.367, 2.756, 9.005], [4.866, 2.257, 6.462], [10.398, 2.65, 10.609], [2.849, 6.98, 5.614], [8.981, 4.187, 11.797], [3.508, 9.333, 8.295], [3.264, 0.193, 7.401], [6.653, 6.576, 7.952], [2.259, 8.384, 7.832], [7.606, 7.412, 10.614], [1.052, 6.408, 10.346], [1.141, 4.384, 12.077], [4.382, 10.163, 11.207], [0.204, 7.961, 6.32], [2.444, 4.336, 9.732], [7.605, 2.252, 10.544], [5.916, 6.349, 12.519], [4.856, 8.832, 11.944], [0.107, 2.335, 13.279], [8.663, 4.085, 8.946], [6.884, 0.88, 10.086], [3.605, 9.806, 9.824], [9.683, 5.192, 14.571], [6.386, 6.35, 10.949], [1.922, 1.799, 9.245], [10.453, 6.982, 12.642], [9.102, 10.183, 6.525], [2.8, 1.732, 5.189], [9.939, 0.973, 8.754], [10.287, 8.068, 24.384], [8.821, 5.126, 17.484], [8.429, 0.096, 21.182], [6.787, 2.82, 24.386], [1.488, 5.497, 21.038], [1.54, 4.113, 24.758], [3.287, 1.345, 22.997], [9.002, 5.248, 20.719], [10.285, 9.319, 22.8], [3.287, 2.819, 24.384], [2.389, 3.745, 17.581], [10.246, 0.493, 20.521], [7.952, 8.01, 17.658], [8.334, 6.275, 19.134], [8.537, 1.674, 24.811], [3.287, 6.596, 22.999], [6.788, 6.595, 22.998], [8.535, 9.363, 24.758], [8.537, 5.482, 23.286], [10.377, 7.084, 18.348], [10.288, 6.597, 22.995], [1.536, 1.672, 24.809], [10.398, 5.536, 16.564], [3.292, 5.118, 18.938], [4.677, 5.418, 21.148], [0.01, 3.852, 20.642], [3.287, 8.069, 24.386], [5.037, 1.673, 24.81], [1.635, 2.833, 21.109], [3.448, 0.014, 18.982], [10.286, 1.346, 22.998], [7.973, 9.83, 15.945], [7.292, 6.342, 15.004], [5.038, 6.923, 24.81], [0.078, 2.088, 15.303], [6.786, 9.318, 22.802], [10.286, 4.07, 22.804], [1.314, 1.807, 17.474], [6.864, 9.322, 20.66], [4.958, 1.418, 19.47], [6.788, 8.068, 24.385], [2.831, 7.749, 19.629], [0.753, 4.438, 18.659], [5.033, 4.113, 24.759], [8.534, 4.115, 24.76], [2.033, 6.111, 16.936], [6.787, 1.346, 22.998], [4.952, 2.653, 20.937], [8.539, 6.922, 24.811], [5.037, 0.232, 23.285], [9.999, 7.458, 15.68], [3.684, 2.453, 16.483], [3.287, 4.069, 22.8], [4.815, 6.495, 19.508], [3.38, 3.788, 20.749], [1.536, 0.233, 23.283], [1.606, 10.39, 21.13], [5.037, 5.483, 23.286], [5.036, 9.363, 24.759], [8.536, 0.234, 23.285], [6.787, 4.068, 22.802], [2.775, 8.597, 14.283], [3.366, 9.38, 20.677], [1.535, 9.363, 24.756], [6.317, 10.173, 18.785], [10.323, 0.208, 16.258], [3.287, 9.317, 22.801], [10.287, 2.819, 24.386], [1.551, 6.33, 19.228], [1.536, 5.483, 23.286], [1.536, 6.922, 24.81], [8.069, 8.606, 13.521], [8.869, 6.772, 13.852], [0.05, 9.727, 13.678], [3.287, 2.6, 18.982], [3.774, 7.452, 12.881], [5.36, 4.317, 16.13], [2.582, 0.461, 16.964], [9.715, 2.222, 19.927], [4.06, 9.913, 16.46], [5.025, 0.064, 21.139], [3.21, 7.68, 16.136], [5.873, 2.485, 18.076], [4.802, 7.582, 17.407], [0.906, 3.792, 16.011], [1.7, 8.929, 16.976], [6.067, 1.756, 15.618], [6.295, 9.019, 17.072], [5.889, 9.048, 14.979], [8.051, 7.892, 20.303], [5.16, 8.147, 20.564], [1.606, 10.321, 13.023], [6.664, 3.45, 13.758], [4.144, 6.414, 14.652], [9.847, 8.997, 17.11], [6.481, 5.802, 18.922], [6.83, 4.836, 10.608], [5.817, 5.188, 14.413], [1.95, 8.404, 11.809], [10.068, 9.947, 18.841]]}, "structure_after_r2SCAN": {"cell_angstrom": [10.5, 10.5, 30.0], "elements": "O O Si O O O O O O O Si O O O Si Si O O Si Si O O Si Si O O Si O Si Si O Si Si Si Si Si O Si Si O Si O Si O O O O O Si O O O O O O Si O O O O O O O Si O O Si O O O O O Hf O O Hf O O O O O Hf Hf Hf O Hf O O O O Hf O O O Hf O O Hf Hf O O O O O O O Hf O O O Hf Hf Hf O O O O O O O O Hf O O O Hf Hf Hf O Hf O Hf O O Hf O O O O Hf Hf Hf O O U O O Zr O U O O O Zr O O O O O Zr O O O U O O U O O Zr O O", "tags": "0101110100101101000010010111110001110000000001010000111101111101111110002112122122111122222122111122112112122111211221212211211212222112112212211111111111111111111111111111", "positions_angstrom": [[8.918, 8.432, 8.368], [3.222, 0.433, 12.243], [9.775, 1.052, 7.134], [7.729, 10.029, 10.148], [9.893, 8.566, 10.662], [5.521, 0.696, 11.015], [4.837, 8.443, 7.966], [8.296, 2.407, 15.124], [6.283, 1.078, 8.582], [0.777, 1.049, 6.547], [6.884, 9.779, 14.37], [5.702, 6.305, 5.538], [0.729, 0.331, 11.085], [5.066, 6.715, 9.992], [7.134, 6.383, 6.41], [4.926, 2.828, 16.546], [3.78, 4.45, 5.283], [2.109, 9.531, 5.422], [1.842, 8.138, 6.264], [5.511, 2.351, 7.936], [6.916, 0.724, 13.61], [2.535, 3.349, 7.236], [4.111, 5.93, 5.933], [8.016, 3.812, 10.426], [6.579, 3.515, 7.713], [1.543, 1.016, 14.888], [0.507, 1.385, 9.899], [3.124, 5.901, 11.821], [6.85, 2.152, 14.441], [8.47, 8.606, 9.911], [4.159, 5.885, 7.557], [8.142, 3.76, 7.436], [2.794, 3.078, 8.806], [10.327, 3.397, 12.03], [1.935, 5.208, 10.997], [0.46, 7.592, 11.336], [8.94, 2.442, 6.835], [2.239, 0.499, 6.12], [9.228, 8.556, 6.777], [8.087, 7.658, 6.008], [5.133, 6.892, 8.4], [8.111, 5.044, 6.41], [3.501, 2.99, 5.972], [4.367, 2.756, 9.005], [4.866, 2.257, 6.462], [10.388, 2.685, 10.588], [2.849, 6.98, 5.614], [8.928, 4.229, 11.747], [3.508, 9.333, 8.295], [3.264, 0.193, 7.401], [6.653, 6.576, 7.952], [2.259, 8.384, 7.832], [7.576, 7.396, 10.599], [0.92, 6.352, 10.41], [1.121, 4.351, 12.113], [4.298, 10.19, 11.217], [0.204, 7.961, 6.32], [2.416, 4.335, 9.735], [7.57, 2.249, 10.552], [5.961, 6.359, 12.511], [4.766, 8.847, 11.944], [-0.102, 2.358, 13.254], [8.663, 4.085, 8.946], [6.834, 0.878, 10.1], [3.548, 9.805, 9.826], [9.259, 5.246, 14.488], [6.348, 6.337, 10.928], [1.923, 1.8, 9.254], [10.206, 6.991, 12.662], [9.102, 10.183, 6.525], [2.8, 1.732, 5.189], [9.939, 0.973, 8.754], [9.791, 8.342, 24.321], [8.349, 5.258, 17.377], [7.905, 0.292, 21.097], [6.29, 3.094, 24.323], [0.964, 5.732, 20.972], [1.043, 4.387, 24.695], [2.79, 1.618, 22.934], [8.558, 5.419, 20.562], [9.789, 9.593, 22.737], [2.791, 3.092, 24.321], [1.976, 3.913, 17.519], [9.741, 0.575, 20.448], [7.531, 8.153, 17.57], [7.819, 6.412, 19.029], [8.041, 1.948, 24.747], [2.79, 6.869, 22.935], [6.292, 6.868, 22.935], [8.039, 9.637, 24.695], [8.041, 5.756, 23.222], [9.94, 7.209, 18.193], [9.792, 6.871, 22.931], [1.04, 1.946, 24.745], [9.969, 5.62, 16.535], [2.827, 5.332, 18.884], [4.198, 5.664, 21.092], [-0.455, 4.008, 20.609], [2.791, 8.342, 24.322], [4.54, 1.946, 24.747], [1.215, 3.089, 21.032], [2.991, 0.209, 18.901], [9.79, 1.62, 22.935], [7.571, 9.942, 15.863], [6.981, 6.44, 14.983], [4.541, 7.196, 24.747], [-0.268, 2.165, 15.274], [6.29, 9.592, 22.739], [9.79, 4.343, 22.741], [0.893, 1.917, 17.378], [6.373, 9.489, 20.624], [4.516, 1.633, 19.436], [6.292, 8.341, 24.322], [2.325, 7.973, 19.548], [0.319, 4.61, 18.537], [4.536, 4.387, 24.696], [8.037, 4.388, 24.697], [1.656, 6.206, 16.799], [6.291, 1.619, 22.935], [4.528, 2.881, 20.881], [8.043, 7.196, 24.747], [4.54, 0.506, 23.222], [9.565, 7.536, 15.547], [3.294, 2.533, 16.43], [2.79, 4.342, 22.737], [4.344, 6.709, 19.455], [2.957, 4.011, 20.714], [1.039, 0.507, 23.22], [1.122, 10.599, 21.04], [4.54, 5.757, 23.223], [4.54, 9.636, 24.695], [8.039, 0.507, 23.222], [6.29, 4.341, 22.739], [2.52, 8.689, 14.22], [2.88, 9.581, 20.641], [1.039, 9.637, 24.693], [5.845, 10.292, 18.703], [9.939, 0.274, 16.163], [2.791, 9.591, 22.738], [9.791, 3.092, 24.323], [1.097, 6.503, 19.189], [1.04, 5.757, 23.223], [1.039, 7.196, 24.747], [7.777, 8.698, 13.472], [8.493, 6.82, 13.746], [-0.14, 9.791, 13.559], [2.875, 2.81, 18.918], [3.586, 7.539, 12.848], [5.004, 4.372, 16.071], [2.182, 0.551, 16.933], [9.331, 2.339, 19.871], [3.681, 10.035, 16.402], [4.531, 0.281, 21.06], [2.828, 7.75, 16.088], [5.502, 2.554, 17.995], [4.397, 7.722, 17.354], [0.492, 3.899, 15.945], [1.299, 9.01, 16.846], [5.689, 1.818, 15.538], [5.86, 9.193, 17.003], [5.504, 9.114, 14.862], [7.524, 8.047, 20.19], [4.645, 8.354, 20.529], [1.462, 10.355, 13.011], [6.34, 3.513, 13.692], [3.876, 6.495, 14.588], [9.421, 9.074, 17.01], [5.973, 5.924, 18.859], [6.762, 4.825, 10.547], [5.518, 5.233, 14.391], [1.799, 8.373, 11.828], [9.649, 10.024, 18.746]]}, "run_times": ["melt and quench of 2 cells with the learned potential PET-MAD, 64 runs (172 atoms): 4,223 to 6,069 s each on 4 vCPUs (AMD EPYC).", "r²SCAN relaxation, 127 runs (172 atoms): 439 to 5,403 s each on 16 vCPUs (AMD EPYC, Intel Xeon).", "HSE06 single point, 4 runs (172 atoms): 706 to 1,193 s each on 16 vCPUs (AMD EPYC, Intel Xeon)."]}